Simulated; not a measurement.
{"material": "amorphous SiO₂/largely crystalline HfO₂ with an oxide layer of 50% Ca and 50% Zr", "family": "dipole layers between amorphous silica and largely crystalline hafnia", "design": {"dopant": "Zr", "codopant": "Ca", "share": 50}, "added_cations_1e14_per_cm2": {"Ca": 3.63, "Zr": 3.63}, "method": "Learned potentials made this structure. NEP89 quenched the two films, and PET-MAD relaxed them, and then, with every mass set to 25 u, melted the middle of the stack at 5000 K, held it at 3200 K for 4.5 ps, cooled it to 1400 K in 9 ps and then to 100 K, and relaxed it. r²SCAN at 500 eV (PAW, Γ point, dipole correction) then relaxed it for up to 12 steps, towards 0.12 eV/Å. Atoms tagged 0 stayed where the potentials put them, and those tagged 2 moved as one body. The undoped stacks' and crystalline oxides' values were calculated beforehand in the DFT code, with the same PAW files. A threshold shift is the vacuum step of a blank, which is the same stack with a layer of HfO₂, less this stack's.", "check_against_measurements": "This method missed its check: for six elements, differences between mean shifts were 0.32 V off, where 0.25 was allowed and predicting no change gives 0.44. That supports a large change's direction, and not its size. The other quantities are unchecked. No measured shift was compared for Ca. No measured shift was compared for Zr.", "limits": "There is no silicon channel, gate metal or fixed charge, and the layer was put at the interface by hand. The potentials have no explicit long-range electrostatics. PET-MAD's energies favour large dipoles more than r²SCAN's do, so it probably exaggerates differences between layers. The slab's free faces can set its gap. The melt's height is fixed by an assumed volume for each oxide, which the added thickness mostly repeats.", "note": "This is one small glass. Its step scatters from glass to glass by 0.6 to 1.2 V, depending on the layer, so only the mean of many is a prediction. A state's shares are as the DFT code divides it among the atoms, and another division would give other shares.", "zero_of_the_shifts": "The blank only adds HfO₂ to HfO₂, which should shift nothing, yet its vacuum step lies 0.26 ± 0.05 V from that of the stack with no layer, for an unknown cause. So the zero of these shifts is unsure by about that much, and those from the blank were mostly more negative than the measured ones.", "threshold_shift_of_all_cells_V": {"mean": -0.482, "standard_error": 0.075, "cells": 127, "mean_from_the_stack_with_no_layer": -0.213}, "r2SCAN": {"vacuum_step_hafnia_less_silica_eV": -1.105, "slab_gap_eV": 4.36, "highest_filled_state_shares": {"Si": 0.0, "O": 0.95, "Hf": 0.05, "Zr": 0.0, "Ca": 0.0}, "lowest_empty_state_shares": {"Si": 0.03, "O": 0.4, "Hf": 0.14, "Zr": 0.4, "Ca": 0.03}, "threshold_shift_V": -0.368, "largest_force_left_eV_per_angstrom": 0.032, "dopants": {"Ca": {"effective_coordination_number": 4.81, "oxygen_bond_angstrom": 2.332, "share_of_its_oxygens_on_Si": 0.25, "share_of_its_oxygens_on_Hf": 0.69}, "Zr": {"effective_coordination_number": 5.38, "oxygen_bond_angstrom": 2.081, "share_of_its_oxygens_on_Si": 0.23, "share_of_its_oxygens_on_Hf": 0.77}}, "Si_O_Si_bridges": 46, "oxygens_on_one_Si": 5, "O_O_bonds": 0}, "structure_from_the_learned_potentials": {"cell_angstrom": [10.5, 10.5, 29.0], "elements": "Si Si O O O O O Si O O Si O O O Si O O O Si O O Si Si O O O O Si O O O O Si O Si O Si O Si O O O O O Si O Si Si Si O O Si Si O O O O O O Si O O O O O Si O Si Si O Si O O O O Hf O Hf Hf Hf O O O O O O Hf Hf Hf O O O Hf Hf Hf O O O O O Hf O O O O Hf Hf O O Hf O Hf O O O Hf Hf O O O Hf Hf O O Hf O Hf Hf O Hf O Hf O O O O O O O O O O O O Zr Ca O O O O O Zr Ca O O O Zr Ca O Ca Zr O O O", "tags": "00011101010000001100100100011011000111101101111110000000010110110001011022212212211211211212211211212222111122221212121212111122212211111111222211111111111111111111", "positions_angstrom": [[7.484, 8.54, 6.327], [7.099, 0.85, 6.316], [1.597, 6.34, 5.985], [2.182, 0.179, 12.907], [6.412, 2.079, 11.748], [6.539, 10.348, 13.0], [4.735, 9.194, 8.994], [1.623, 7.915, 11.097], [6.748, 2.186, 5.449], [9.587, 0.826, 11.354], [2.865, 2.581, 6.452], [6.34, 3.605, 7.56], [8.898, 7.745, 6.374], [1.711, 3.65, 6.015], [1.023, 4.974, 6.626], [5.766, 0.5, 7.215], [5.268, 4.261, 12.287], [8.29, 4.502, 12.473], [5.43, 6.338, 6.091], [4.28, 2.982, 5.812], [4.436, 0.205, 11.751], [6.027, 9.98, 8.466], [9.657, 0.68, 8.146], [7.996, 2.68, 10.032], [5.428, 6.012, 7.706], [2.886, 7.628, 7.942], [1.308, 4.886, 8.228], [3.686, 4.009, 12.088], [1.575, 6.503, 10.327], [9.919, 5.189, 6.435], [6.529, 0.037, 10.022], [10.3, 3.18, 11.461], [6.574, 5.019, 8.343], [10.076, 2.051, 8.94], [5.82, 3.424, 6.019], [5.131, 2.357, 9.643], [6.034, 0.439, 11.574], [2.854, 5.115, 12.898], [1.633, 6.064, 13.375], [6.456, 7.503, 5.661], [3.267, 2.536, 12.66], [9.809, 5.283, 10.251], [7.07, 8.876, 7.875], [1.989, 7.565, 12.642], [6.438, 3.033, 10.348], [6.413, 4.622, 9.897], [9.734, 4.686, 11.784], [3.049, 1.086, 11.941], [9.533, 9.739, 10.804], [3.097, 2.569, 8.052], [2.08, 8.963, 5.856], [1.762, 10.338, 6.686], [2.645, 7.499, 6.337], [8.332, 1.097, 7.336], [2.472, 10.2, 8.13], [7.482, 9.965, 5.515], [10.321, 6.966, 8.385], [2.823, 8.74, 10.425], [4.007, 6.961, 5.648], [0.524, 5.838, 9.32], [2.674, 1.454, 10.385], [2.395, 1.121, 5.931], [9.319, 9.994, 9.208], [3.301, 3.978, 10.478], [0.201, 0.15, 7.015], [9.241, 6.435, 7.264], [7.943, 5.784, 7.955], [9.494, 2.217, 10.455], [3.154, 8.936, 8.864], [1.526, 6.367, 14.9], [3.509, 2.616, 9.595], [5.884, 4.93, 5.363], [5.472, 4.205, 21.62], [5.474, 7.706, 21.614], [8.0, 0.712, 21.815], [0.302, 7.602, 19.485], [7.997, 7.71, 21.812], [4.216, 0.705, 23.198], [5.686, 0.738, 18.994], [9.465, 4.208, 23.21], [2.746, 7.702, 21.805], [6.177, 1.964, 16.985], [4.873, 7.935, 15.519], [0.225, 0.718, 21.616], [3.803, 0.482, 18.388], [3.084, 2.529, 16.217], [4.217, 4.204, 23.203], [7.785, 9.096, 17.255], [5.978, 6.449, 16.145], [5.506, 2.458, 23.578], [4.207, 5.413, 16.749], [0.221, 4.206, 21.627], [9.466, 7.709, 23.199], [6.19, 0.758, 15.269], [0.129, 4.222, 19.436], [3.066, 2.451, 23.632], [0.947, 9.487, 19.895], [6.449, 7.512, 17.958], [0.257, 9.46, 23.561], [6.648, 4.713, 17.738], [1.634, 9.456, 22.094], [0.223, 7.704, 21.616], [2.75, 0.709, 21.807], [3.067, 9.454, 23.619], [1.563, 5.97, 19.982], [3.936, 9.321, 16.793], [2.733, 5.943, 18.137], [0.9, 1.107, 17.644], [8.316, 5.964, 23.631], [9.469, 0.71, 23.201], [5.476, 0.716, 21.618], [1.63, 2.456, 22.106], [9.522, 5.965, 19.835], [5.505, 9.457, 23.565], [2.254, 9.292, 15.872], [6.882, 5.958, 22.103], [2.514, 2.207, 18.149], [7.997, 4.209, 21.824], [4.227, 5.785, 19.579], [3.067, 5.958, 23.629], [5.292, 7.588, 19.572], [6.884, 9.46, 22.102], [1.506, 2.377, 19.961], [4.385, 0.041, 15.152], [8.221, 6.084, 18.275], [6.588, 2.42, 19.841], [4.214, 7.703, 23.193], [1.629, 5.953, 22.106], [8.318, 9.459, 23.63], [4.845, 3.454, 16.309], [0.256, 5.96, 23.577], [6.882, 2.46, 22.108], [3.758, 7.965, 18.336], [8.6, 9.173, 11.96], [6.245, 9.483, 19.876], [6.237, 4.807, 15.025], [6.79, 6.029, 19.981], [8.634, 0.217, 18.238], [7.994, 7.038, 16.261], [7.747, 9.842, 15.372], [8.318, 2.458, 23.637], [5.505, 5.957, 23.57], [0.258, 2.455, 23.58], [2.746, 4.205, 21.821], [5.625, 4.267, 19.496], [3.686, 9.05, 13.605], [4.356, 3.153, 18.45], [1.719, 4.174, 18.08], [9.482, 2.556, 19.549], [1.219, 7.175, 17.748], [7.879, 1.85, 14.219], [8.71, 10.492, 13.585], [0.429, 8.024, 15.76], [0.354, 8.838, 10.881], [0.238, 5.52, 12.725], [10.294, 10.072, 14.546], [10.386, 0.758, 19.345], [8.219, 2.66, 17.712], [9.168, 8.025, 18.345], [1.687, 0.81, 15.072], [6.773, 3.564, 13.5], [5.977, 10.046, 17.276], [9.398, 4.55, 17.779], [5.35, 2.488, 14.576]]}, "structure_after_r2SCAN": {"cell_angstrom": [10.5, 10.5, 29.0], "elements": "Si Si O O O O O Si O O Si O O O Si O O O Si O O Si Si O O O O Si O O O O Si O Si O Si O Si O O O O O Si O Si Si Si O O Si Si O O O O O O Si O O O O O Si O Si Si O Si O O O O Hf O Hf Hf Hf O O O O O O Hf Hf Hf O O O Hf Hf Hf O O O O O Hf O O O O Hf Hf O O Hf O Hf O O O Hf Hf O O O Hf Hf O O Hf O Hf Hf O Hf O Hf O O O O O O O O O O O O Zr Ca O O O O O Zr Ca O O O Zr Ca O Ca Zr O O O", "tags": "00011101010000001100100100011011000111101101111110000000010110110001011022212212211211211212211211212222111122221212121212111122212211111111222211111111111111111111", "positions_angstrom": [[7.484, 8.54, 6.327], [7.099, 0.85, 6.316], [1.597, 6.34, 5.985], [2.147, 0.212, 12.742], [6.571, 1.961, 11.769], [6.452, 10.252, 12.949], [4.735, 9.194, 8.994], [1.618, 7.915, 11.095], [6.748, 2.186, 5.449], [9.475, 0.792, 11.292], [2.865, 2.581, 6.452], [6.34, 3.605, 7.56], [8.898, 7.745, 6.374], [1.711, 3.65, 6.015], [1.023, 4.974, 6.626], [5.766, 0.5, 7.215], [5.485, 4.022, 11.941], [8.485, 4.503, 12.572], [5.43, 6.338, 6.091], [4.28, 2.982, 5.812], [4.434, 0.271, 11.643], [6.027, 9.98, 8.466], [9.657, 0.68, 8.146], [7.974, 2.862, 10.13], [5.428, 6.012, 7.706], [2.886, 7.628, 7.942], [1.308, 4.886, 8.228], [3.829, 4.009, 11.954], [1.61, 6.529, 10.293], [9.919, 5.189, 6.435], [6.556, 0.022, 9.981], [10.36, 3.091, 11.438], [6.574, 5.019, 8.343], [10.076, 2.051, 8.94], [5.82, 3.424, 6.019], [5.14, 2.412, 9.741], [6.043, 0.422, 11.511], [3.251, 5.219, 12.839], [1.887, 5.972, 13.35], [6.456, 7.503, 5.661], [3.324, 2.591, 12.568], [9.89, 5.279, 10.31], [7.07, 8.876, 7.875], [1.997, 7.519, 12.636], [6.36, 3.204, 10.541], [6.407, 4.73, 9.882], [9.901, 4.611, 11.808], [3.048, 1.142, 11.848], [9.5, 9.702, 10.743], [3.097, 2.569, 8.052], [2.08, 8.963, 5.856], [1.762, 10.338, 6.686], [2.645, 7.499, 6.337], [8.332, 1.097, 7.336], [2.472, 10.2, 8.13], [7.482, 9.965, 5.515], [10.321, 6.966, 8.385], [2.818, 8.755, 10.435], [4.007, 6.961, 5.648], [0.544, 5.845, 9.317], [2.642, 1.523, 10.322], [2.395, 1.121, 5.931], [9.35, 9.945, 9.151], [3.306, 4.058, 10.403], [0.201, 0.15, 7.015], [9.241, 6.435, 7.264], [7.943, 5.784, 7.955], [9.431, 2.23, 10.438], [3.154, 8.936, 8.864], [1.764, 6.196, 14.89], [3.531, 2.66, 9.569], [5.884, 4.93, 5.363], [5.372, 4.125, 21.249], [5.374, 7.626, 21.243], [7.899, 0.632, 21.444], [0.178, 7.517, 19.143], [7.896, 7.63, 21.44], [4.115, 0.625, 22.827], [5.58, 0.69, 18.673], [9.365, 4.128, 22.838], [2.645, 7.622, 21.434], [6.095, 1.84, 16.768], [4.81, 7.938, 15.164], [0.124, 0.638, 21.245], [3.691, 0.407, 18.041], [3.045, 2.514, 15.883], [4.116, 4.124, 22.832], [7.673, 8.993, 17.051], [5.879, 6.431, 15.768], [5.405, 2.378, 23.206], [4.196, 5.361, 16.423], [0.121, 4.126, 21.256], [9.365, 7.629, 22.827], [6.098, 0.601, 15.072], [0.046, 4.143, 19.057], [2.966, 2.371, 23.261], [0.855, 9.404, 19.53], [6.303, 7.375, 17.595], [0.157, 9.38, 23.19], [6.595, 4.536, 17.398], [1.533, 9.376, 21.722], [0.123, 7.624, 21.245], [2.649, 0.629, 21.436], [2.966, 9.374, 23.248], [1.474, 5.905, 19.598], [3.8, 9.286, 16.531], [2.612, 5.902, 17.711], [0.832, 1.054, 17.259], [8.215, 5.884, 23.26], [9.368, 0.63, 22.83], [5.376, 0.636, 21.247], [1.529, 2.376, 21.735], [9.424, 5.83, 19.47], [5.404, 9.377, 23.194], [2.173, 9.197, 15.547], [6.781, 5.878, 21.732], [2.432, 2.172, 17.79], [7.896, 4.129, 21.452], [4.124, 5.685, 19.162], [2.966, 5.878, 23.258], [5.169, 7.472, 19.217], [6.784, 9.38, 21.73], [1.429, 2.305, 19.591], [4.246, 0.06, 14.931], [8.131, 5.951, 17.9], [6.499, 2.341, 19.527], [4.114, 7.623, 22.822], [1.529, 5.873, 21.734], [8.218, 9.379, 23.258], [4.823, 3.392, 16.037], [0.155, 5.88, 23.206], [6.781, 2.38, 21.737], [3.626, 7.888, 18.001], [8.507, 9.093, 11.821], [6.187, 9.386, 19.475], [6.195, 4.743, 14.723], [6.683, 5.945, 19.617], [8.581, 0.131, 17.925], [7.931, 6.953, 15.97], [7.712, 9.725, 15.184], [8.217, 2.378, 23.266], [5.405, 5.877, 23.199], [0.157, 2.375, 23.209], [2.645, 4.125, 21.449], [5.55, 4.185, 19.154], [3.719, 9.069, 13.351], [4.277, 3.043, 18.138], [1.642, 4.118, 17.701], [9.409, 2.476, 19.167], [1.067, 7.139, 17.399], [7.992, 1.78, 14.224], [8.659, 10.38, 13.458], [0.399, 7.894, 15.393], [0.34, 8.831, 10.927], [0.551, 5.3, 12.706], [10.271, 9.919, 14.303], [10.324, 0.682, 18.987], [8.195, 2.535, 17.299], [8.984, 7.92, 18.147], [1.593, 0.756, 14.862], [6.983, 3.403, 13.457], [5.862, 9.942, 16.963], [9.345, 4.455, 17.376], [5.43, 2.39, 14.358]]}, "run_times": ["melt and quench of 2 cells with the learned potential PET-MAD, 64 runs (164 atoms): 1,963 to 5,732 s each on 4 vCPUs (AMD EPYC, Intel Xeon).", "r²SCAN relaxation, 127 runs (164 atoms): 104 to 916 s each on 16 vCPUs (AMD EPYC, Intel Xeon).", "HSE06 single point, 4 runs (164 atoms): 477 to 692 s each on 16 vCPUs (AMD EPYC, Intel Xeon)."]}